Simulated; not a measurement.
{"subject": "A step of wet etching: the Si–Si bond of Si(SiH₃)₂(OH)–SiH₃, attacked in water by water, with 4 further water molecules", "context": "The cluster is a free molecule that stands for one site of silicon, with no lattice to hold it. The etchant is met in rinses and every aqueous bath. Clusters and etchants are crossed systematically, so this needn't be a workable etch, and one step's rate isn't a film's etch rate.", "cluster_smiles": "O[Si:1]([SiH3])([SiH3])[SiH3:2]", "etchant_smiles": "[OH2:3]", "numbered_atoms": "1 is the centre, 2 leaves it, and 3 or an atom like it attacks. Protons on N, O, S and halogens are free to move, so the names are of the starting forms.", "total_charge": 0, "method": {"search": "A learned potential (OrbMol-v2), with a correction for the solvent that we fitted to DFT, searched at random for the complexes, intermediates and saddles, with protons passing directly or by way of the other molecules. It kept only paths on which the named etchant breaks the named bond, though a water may bind the centre too, and which leave the cluster's other bonds whole. So an attack by another of the molecules, on another bond or on a capping group may be faster. Most of that search ran on a quicker network that we taught to copy the potential, which then refined the lowest. All structures are closed shells, so no path by way of radicals, or of the solid's own electrons and holes, was searched.", "structures_and_vibrations": "B3LYP-D4 in PySCF, in a C-PCM continuum of water with SMD's radii (but at least 2 Å for metals), then converged the lowest candidates, followed each saddle downhill to both its ends by relaxations in short steps, and gave the vibrations, by differences of its forces. Its basis is def2-SVP on H to F, and def2-TZVP on heavier atoms without the main groups' f functions, with diffuse functions on N, chalcogens and halogens. Every structure, vibration and energy here is from DFT or beyond. ", "energies": "Final energies are single points by PySCF, in the def2-TZVPD basis with density fitting, in SMD's continuum of water at 25 °C, with SMD18's radii for Br and I and at least 2 Å for each metal. Elements past Kr have def2's scalar-relativistic core potentials, and there is no other relativity, no spin–orbit coupling and no counterpoise correction. The second continuum is C-PCM, with 1.2 times the van der Waals radii (1.32 Å for H, and at least 2.4 Å for metals) and no surface tensions. The values in a vacuum are on the same structures. There most ions with two or more negative charges don't bind their last electrons, which only the basis holds in. CCSD(T) is a composite estimate of its basis limit in a vacuum, with ωB97M-V's solvation energy added: Hartree–Fock in quadruple zeta, MP2's correlation extrapolated from triple and quadruple zeta (both by PySCF), and Psi4's DLPNO-CCSD(T) less its local MP2 in triple zeta, with its normal cut-offs, but for a tight one on pairs and looser ones on triples. The bases are jun-cc-pV(n+d)Z for H, B to F and Al to Cl, cc-pwCVnZ for the d block, and aug-cc-pwCVnZ less its highest diffuse shell for the heavier p block, with core potentials from Cu on. The d block's outer cores and the heavier p block's d shells are correlated, and other cores are frozen. On 14 small reactions of ours, the local approximation was 0.014 eV (0.6% of their mean size) from canonical CCSD(T) on average, and at most 0.04 eV (3%), and bound every complex a little too weakly.", "charges_and_bond_orders": "Charges, Wiberg's bond orders (both in intrinsic atomic orbitals) and frontier levels are ωB97M-V's in SMD. Atoms are numbered by their lines in that point's own structure, and angles are in degrees.", "free_energies": "A free energy adds to each method's energy the zero-point and thermal terms of a rigid rotor and harmonic oscillator, with Grimme's free-rotor entropy for soft modes, at 1 mol/L. Each state is the lowest arrangement that was found for it, with no symmetry number or entropy of conformers, so values are for one bond. Changes of conformer and of hydrogen bonds, the moves of protons away from an intermediate's centre or within the reactants' and products' complexes, and a metal's uptake of water are all taken to be fast.", "barriers_and_rates": "The barrier is the largest rise in free energy along the path, from the separate reactants, their complex, or any intermediate that is reached before that rise's top. B3LYP-D4, with estimated thermal terms, judges which minima off the path are so reached. But where such a minimum seemed deep enough to raise the barrier, and its way in lay within about 30 kJ/mol of that top, ωB97M-V at 25 °C settles it for all methods. Every method's barrier is along the path that is lowest by ωB97M-V, which needn't be its own lowest. Rates are Eyring's, with no tunnelling or recrossing. The continuum is that of pure water at 25 °C at every temperature, which is a rough stand-in for a hot or concentrated bath, and its own entropy is counted in the energy. Bringing molecules together costs a gas's entropy here, so a barrier from the separate reactants probably grows too fast with temperature, by roughly 15 kJ/mol in 100 K, and these rates give no reliable activation energy."}, "known_errors": "These calculations missed their check against measurements, in every method. On 31 measured rates of molecules in water, ωB97M-V's barriers are 13 kJ/mol (17%) off on average, which is over a hundredfold in rate. It orders 49 of 53 clearly different pairs of molecules' rates rightly, but its differences are about as far off as the measured ones are large. Against 19 etch rates of Si, Ge and their compounds, each taken as one site's barrier, it's 27 kJ/mol (30%) off, and orders only 16 of 21 clear pairs rightly, so it doesn't predict selectivities. Its 22 activation energies are 30 kJ/mol (51%) too low on average. No molecule tested an oxidation, fluoride's attack on Si, or any bond of Si or Ge but Si–O, and nothing tested HfO₂, ZrO₂, a low-k film or any III–V compound but AlN. For Si–Si and Si–H bonds, ωB97M-V's barriers are 4 kJ/mol (5%) off on average against five etch rates of silicon, in baths with no oxidant. In our own tests, three new searches in place of the one, with an earlier and less thorough way of following them up, moved 102 barriers by 4 kJ/mol (6%) on average, 13 of them by over 10, and by at most 26. Converging and vibrating the structures again in a triple-zeta basis on every atom moved 21 smaller cases' barriers by 1.2 kJ/mol (1.4%) on average, and by at most 4. The forces leave out the grid's response. Adding it, on a finer grid, moved 34 structures' free energies by 0.3 kJ/mol on average (0.4% of a typical barrier), and by at most 3.", "separate_reactants": {"about": "The zero of every level is the cluster alone at 1 mol/L, and the etchant together with its waters at 11.1 mol/L, which is pure water's 55.3 shared among such clusters, each in the continuum.", "cluster": {"centre": "Si2", "centre's_charge": 0.52, "centre's_neighbours": [{"atoms": "Si2–Si5", "group": "SiH₃, which leaves", "length_ang": 2.355, "bond_order": 0.95, "charge": 0.36}, {"atoms": "Si2–O1", "group": "OH", "length_ang": 1.682, "bond_order": 0.74, "charge": -0.9, "hydrogen_bonds_accepted": 0, "angle_from_the_leaving_atom": 111}, {"atoms": "Si2–Si3", "group": "SiH₃", "length_ang": 2.348, "bond_order": 0.97, "charge": 0.39, "angle_from_the_leaving_atom": 110}, {"atoms": "Si2–Si4", "group": "SiH₃", "length_ang": 2.355, "bond_order": 0.95, "charge": 0.36, "angle_from_the_leaving_atom": 109}], "highest_filled_eV": -9.275, "lowest_empty_eV": 0.667}, "etchant_with_its_waters": {"molecules": "5 H₂O", "highest_filled_eV": -11.423, "imaginary_modes_counted_as_real_per_cm": ["6i"]}}, "mechanism": "associative: the centre takes a new group, and the bond breaks afterwards", "lowest_path_found": [{"point": "the reactants' complex", "molecules": "Si₄H₁₀O + 5 H₂O", "free_energy_at_25_C_kJ_per_mol": {"ωB97M-V": 18.2, "PBE0-D3(BJ)": 14.6, "r²SCAN-D4": 12.3, "LC-ωPBE-D3(BJ)": 19.2, "ωB97M-V in C-PCM": 22.8}, "energy_without_thermal_terms_by_ωB97M-V_kJ_per_mol": -39.7, "centre": "Si2", "centre's_charge": 0.51, "centre's_neighbours": [{"atoms": "Si2–Si5", "group": "SiH₃, which leaves", "length_ang": 2.357, "bond_order": 0.95, "charge": 0.35}, {"atoms": "Si2–O1", "group": "OH", "length_ang": 1.673, "bond_order": 0.75, "charge": -0.89, "hydrogen_bonds_accepted": 1, "angle_from_the_leaving_atom": 112}, {"atoms": "Si2–Si3", "group": "SiH₃", "length_ang": 2.35, "bond_order": 0.97, "charge": 0.38, "angle_from_the_leaving_atom": 108}, {"atoms": "Si2–Si4", "group": "SiH₃", "length_ang": 2.354, "bond_order": 0.96, "charge": 0.36, "angle_from_the_leaving_atom": 108}]}, {"point": "saddle 1", "what": "Between the two ends of its descents, Si2–O8 forms, H22 moves from O8 to O6 and H28 moves from O6 to O9.", "unstable_mode_per_cm": "450i", "that_mode_mostly_changes": ["O9–H28", "O6–H28"], "free_energy_at_25_C_kJ_per_mol": {"ωB97M-V": 97.7, "PBE0-D3(BJ)": 88.4, "r²SCAN-D4": 78.9, "LC-ωPBE-D3(BJ)": 100.1, "ωB97M-V in C-PCM": 106.4}, "energy_without_thermal_terms_by_ωB97M-V_kJ_per_mol": 39.1, "centre": "Si2", "centre's_charge": 0.72, "centre's_neighbours": [{"atoms": "Si2–Si5", "group": "SiH₃, which leaves", "length_ang": 2.36, "bond_order": 0.93, "charge": 0.31}, {"atoms": "Si2–O1", "group": "OH", "length_ang": 1.724, "bond_order": 0.64, "charge": -0.85, "hydrogen_bonds_accepted": 1, "angle_from_the_leaving_atom": 121}, {"atoms": "Si2–Si3", "group": "SiH₃", "length_ang": 2.501, "bond_order": 0.77, "charge": 0.15, "angle_from_the_leaving_atom": 91}, {"atoms": "Si2–Si4", "group": "SiH₃", "length_ang": 2.359, "bond_order": 0.92, "charge": 0.31, "angle_from_the_leaving_atom": 117}, {"atoms": "Si2–O8", "group": "OH", "length_ang": 1.89, "bond_order": 0.39, "charge": -0.83, "hydrogen_bonds_accepted": 2, "angle_from_the_leaving_atom": 92}], "other_changing_bonds": [{"atoms": "O6–H22", "length_ang": 1.051, "bond_order": 0.61}, {"atoms": "O6–H28", "length_ang": 1.147, "bond_order": 0.48}, {"atoms": "O8–H22", "length_ang": 1.468, "bond_order": 0.23}, {"atoms": "O9–H28", "length_ang": 1.284, "bond_order": 0.36}]}, {"point": "intermediate 1", "what": "an adduct", "molecules": "Si₄H₁₁O₂⁻ + H₃O⁺ + 3 H₂O", "free_energy_at_25_C_kJ_per_mol": {"ωB97M-V": 94.9, "PBE0-D3(BJ)": 86.9, "r²SCAN-D4": 78.9, "LC-ωPBE-D3(BJ)": 99.1, "ωB97M-V in C-PCM": 102.6}, "energy_without_thermal_terms_by_ωB97M-V_kJ_per_mol": 29.1, "centre": "Si2", "centre's_charge": 0.74, "centre's_neighbours": [{"atoms": "Si2–Si5", "group": "SiH₃, which leaves", "length_ang": 2.36, "bond_order": 0.92, "charge": 0.3}, {"atoms": "Si2–O1", "group": "OH", "length_ang": 1.737, "bond_order": 0.62, "charge": -0.83, "hydrogen_bonds_accepted": 1, "angle_from_the_leaving_atom": 121}, {"atoms": "Si2–Si3", "group": "SiH₃", "length_ang": 2.516, "bond_order": 0.76, "charge": 0.14, "angle_from_the_leaving_atom": 90}, {"atoms": "Si2–Si4", "group": "SiH₃", "length_ang": 2.36, "bond_order": 0.92, "charge": 0.3, "angle_from_the_leaving_atom": 117}, {"atoms": "Si2–O8", "group": "OH", "length_ang": 1.843, "bond_order": 0.43, "charge": -0.86, "hydrogen_bonds_accepted": 2, "angle_from_the_leaving_atom": 94}]}, {"point": "saddle 2", "what": "Between the two ends of its descents, H11 moves from O9 to O1.", "unstable_mode_per_cm": "586i", "that_mode_mostly_changes": ["O1–H11", "O9–H11"], "free_energy_at_25_C_kJ_per_mol": {"ωB97M-V": 98.1, "PBE0-D3(BJ)": 94.6, "r²SCAN-D4": 86.2, "LC-ωPBE-D3(BJ)": 104.6, "ωB97M-V in C-PCM": 105.0}, "energy_without_thermal_terms_by_ωB97M-V_kJ_per_mol": 42.2, "note": "By ωB97M-V, with the thermal terms, it lies under a neighbouring minimum, and so is no barrier from that side.", "centre": "Si2", "centre's_charge": 0.77, "centre's_neighbours": [{"atoms": "Si2–Si5", "group": "SiH₃, which leaves", "length_ang": 2.537, "bond_order": 0.73, "charge": 0.11}, {"atoms": "Si2–O1", "group": "OH", "length_ang": 1.765, "bond_order": 0.57, "charge": -0.77, "hydrogen_bonds_accepted": 1, "angle_from_the_leaving_atom": 89}, {"atoms": "Si2–Si3", "group": "SiH₃", "length_ang": 2.361, "bond_order": 0.92, "charge": 0.31, "angle_from_the_leaving_atom": 88}, {"atoms": "Si2–Si4", "group": "SiH₃", "length_ang": 2.354, "bond_order": 0.92, "charge": 0.3, "angle_from_the_leaving_atom": 88}, {"atoms": "Si2–O7", "group": "OH", "length_ang": 1.793, "bond_order": 0.49, "charge": -0.91, "hydrogen_bonds_accepted": 1, "angle_from_the_leaving_atom": 176}], "other_changing_bonds": [{"atoms": "O1–H11", "length_ang": 1.213, "bond_order": 0.41}, {"atoms": "O9–H11", "length_ang": 1.205, "bond_order": 0.42}]}, {"point": "intermediate 2", "what": "an adduct", "molecules": "Si₄H₁₂O₂ + 4 H₂O", "free_energy_at_25_C_kJ_per_mol": {"ωB97M-V": 99.4, "PBE0-D3(BJ)": 98.2, "r²SCAN-D4": 90.5, "LC-ωPBE-D3(BJ)": 106.4, "ωB97M-V in C-PCM": 103.3}, "energy_without_thermal_terms_by_ωB97M-V_kJ_per_mol": 35.9, "centre": "Si2", "centre's_charge": 0.71, "centre's_neighbours": [{"atoms": "Si2–Si5", "group": "SiH₃, which leaves", "length_ang": 2.465, "bond_order": 0.82, "charge": 0.2}, {"atoms": "Si2–O1", "group": "OH", "length_ang": 1.795, "bond_order": 0.49, "charge": -0.91, "hydrogen_bonds_accepted": 1, "angle_from_the_leaving_atom": 169}, {"atoms": "Si2–Si3", "group": "SiH₃", "length_ang": 2.364, "bond_order": 0.93, "charge": 0.31, "angle_from_the_leaving_atom": 92}, {"atoms": "Si2–Si4", "group": "SiH₃", "length_ang": 2.366, "bond_order": 0.92, "charge": 0.3, "angle_from_the_leaving_atom": 91}, {"atoms": "Si2–O10", "group": "OH₂", "length_ang": 1.814, "bond_order": 0.49, "charge": -0.7, "hydrogen_bonds_accepted": 0, "angle_from_the_leaving_atom": 87}]}, {"point": "saddle 3", "what": "Between the two ends of its descents, Si2–Si5 breaks and H22 moves from O6 to O9.", "unstable_mode_per_cm": "568i", "that_mode_mostly_changes": ["O6–H22", "O9–H22"], "free_energy_at_25_C_kJ_per_mol": {"ωB97M-V": 102.1, "PBE0-D3(BJ)": 101.7, "r²SCAN-D4": 94.8, "LC-ωPBE-D3(BJ)": 114.2, "ωB97M-V in C-PCM": 113.5}, "energy_without_thermal_terms_by_ωB97M-V_kJ_per_mol": 51.9, "centre": "Si2", "centre's_charge": 0.88, "centre's_neighbours": [{"atoms": "Si2–Si5", "group": "SiH₃, which leaves", "length_ang": 2.818, "bond_order": 0.5, "charge": -0.05}, {"atoms": "Si2–O1", "group": "OH", "length_ang": 1.725, "bond_order": 0.6, "charge": -0.96, "hydrogen_bonds_accepted": 0, "angle_from_the_leaving_atom": 175}, {"atoms": "Si2–Si3", "group": "SiH₃", "length_ang": 2.335, "bond_order": 0.95, "charge": 0.34, "angle_from_the_leaving_atom": 81}, {"atoms": "Si2–Si4", "group": "SiH₃", "length_ang": 2.339, "bond_order": 0.93, "charge": 0.3, "angle_from_the_leaving_atom": 82}, {"atoms": "Si2–O6", "group": "OH", "length_ang": 1.747, "bond_order": 0.59, "charge": -0.77, "hydrogen_bonds_accepted": 1, "angle_from_the_leaving_atom": 84}], "other_changing_bonds": [{"atoms": "O6–H22", "length_ang": 1.215, "bond_order": 0.41}, {"atoms": "O9–H22", "length_ang": 1.203, "bond_order": 0.42}]}, {"point": "intermediate 3", "what": "an intermediate with the bond broken and a new group on the centre", "molecules": "Si₃H₈O₂ + SiH₃⁻ + H₃O⁺ + 3 H₂O", "free_energy_at_25_C_kJ_per_mol": {"ωB97M-V": 93.6, "PBE0-D3(BJ)": 91.7, "r²SCAN-D4": 83.2, "LC-ωPBE-D3(BJ)": 108.5, "ωB97M-V in C-PCM": 105.2}, "energy_without_thermal_terms_by_ωB97M-V_kJ_per_mol": 33.7, "centre": "Si2", "centre's_charge": 1.01, "centre's_neighbours": [{"atoms": "Si2–Si5", "group": "SiH₃, which leaves", "length_ang": 4.015, "bond_order": 0, "charge": -0.21}, {"atoms": "Si2–O1", "group": "OH", "length_ang": 1.67, "bond_order": 0.74, "charge": -0.88, "hydrogen_bonds_accepted": 1, "angle_from_the_leaving_atom": 49}, {"atoms": "Si2–Si3", "group": "SiH₃", "length_ang": 2.359, "bond_order": 0.93, "charge": 0.32, "angle_from_the_leaving_atom": 68}, {"atoms": "Si2–Si4", "group": "SiH₃", "length_ang": 2.347, "bond_order": 0.95, "charge": 0.36, "angle_from_the_leaving_atom": 150}, {"atoms": "Si2–O10", "group": "OH", "length_ang": 1.672, "bond_order": 0.74, "charge": -0.89, "hydrogen_bonds_accepted": 1, "angle_from_the_leaving_atom": 101}]}, {"point": "saddle 4", "what": "Between the two ends of its descents, H11 moves from O1 to Si5 and H22 moves from O6 to O1.", "unstable_mode_per_cm": "735i", "that_mode_mostly_changes": ["Si5–H11", "O1–H11"], "free_energy_at_25_C_kJ_per_mol": {"ωB97M-V": 91.9, "PBE0-D3(BJ)": 87.7, "r²SCAN-D4": 75.1, "LC-ωPBE-D3(BJ)": 104.4, "ωB97M-V in C-PCM": 102.2}, "energy_without_thermal_terms_by_ωB97M-V_kJ_per_mol": 40.7, "note": "By ωB97M-V, with the thermal terms, it lies under a neighbouring minimum, and so is no barrier from that side.", "centre": "Si2", "centre's_charge": 1.02, "centre's_neighbours": [{"atoms": "Si2–Si5", "group": "SiH₃, which leaves", "length_ang": 3.965, "bond_order": 0, "charge": -0.09}, {"atoms": "Si2–O1", "group": "OH", "length_ang": 1.656, "bond_order": 0.78, "charge": -0.91, "hydrogen_bonds_accepted": 1, "angle_from_the_leaving_atom": 47}, {"atoms": "Si2–Si3", "group": "SiH₃", "length_ang": 2.361, "bond_order": 0.93, "charge": 0.31, "angle_from_the_leaving_atom": 69}, {"atoms": "Si2–Si4", "group": "SiH₃", "length_ang": 2.349, "bond_order": 0.95, "charge": 0.35, "angle_from_the_leaving_atom": 149}, {"atoms": "Si2–O10", "group": "OH", "length_ang": 1.676, "bond_order": 0.72, "charge": -0.89, "hydrogen_bonds_accepted": 1, "angle_from_the_leaving_atom": 102}], "other_changing_bonds": [{"atoms": "O1–H11", "length_ang": 1.15, "bond_order": 0.48}, {"atoms": "O1–H22", "length_ang": 1.523, "bond_order": 0.2}, {"atoms": "Si5–H11", "length_ang": 1.942, "bond_order": 0.43}, {"atoms": "O6–H22", "length_ang": 1.037, "bond_order": 0.63}]}, {"point": "the products' complex", "molecules": "Si₃H₈O₂ + SiH₄ + 4 H₂O", "free_energy_at_25_C_kJ_per_mol": {"ωB97M-V": -72.7, "PBE0-D3(BJ)": -51.3, "r²SCAN-D4": -65.3, "LC-ωPBE-D3(BJ)": -60.9, "ωB97M-V in C-PCM": -71.7}, "energy_without_thermal_terms_by_ωB97M-V_kJ_per_mol": -120.7, "centre": "Si2", "centre's_charge": 1.03, "centre's_neighbours": [{"atoms": "Si2–Si5", "group": "SiH₄, which leaves", "length_ang": 4.088, "bond_order": 0, "charge": 0.58}, {"atoms": "Si2–O1", "group": "OH", "length_ang": 1.665, "bond_order": 0.76, "charge": -0.89, "hydrogen_bonds_accepted": 1}, {"atoms": "Si2–Si3", "group": "SiH₃", "length_ang": 2.352, "bond_order": 0.94, "charge": 0.34}, {"atoms": "Si2–Si4", "group": "SiH₃", "length_ang": 2.362, "bond_order": 0.94, "charge": 0.33}, {"atoms": "Si2–O10", "group": "OH", "length_ang": 1.663, "bond_order": 0.75, "charge": -0.88, "hydrogen_bonds_accepted": 1}]}], "barrier": {"at_25_C_kJ_per_mol": {"ωB97M-V": 102.1, "PBE0-D3(BJ)": 101.7, "r²SCAN-D4": 94.8, "LC-ωPBE-D3(BJ)": 114.2, "ωB97M-V in C-PCM": 113.5}, "range_over_the_methods_kJ_per_mol": 19.4, "that_range_as_percent_of_ωB97M-V's_barrier": 19, "by_ωB97M-V_it_runs": "from the separate reactants to saddle 3", "its_parts_by_ωB97M-V_kJ_per_mol": {"energy_in_a_vacuum": 150.2, "the_continuum": -98.3, "zero_point_energy": -2.0, "thermal_enthalpy": -1.9, "minus_T_times_entropy": 54.1}, "the_same_rise_by_the_structures'_B3LYP-D4_kJ_per_mol": 118.0}, "rates": [{"celsius": 25, "barrier_by_ωB97M-V_kJ_per_mol": 102.1, "log10_of_the_rate_per_second_in_pure_water": {"ωB97M-V": -5.1, "PBE0-D3(BJ)": -5.0, "r²SCAN-D4": -3.8, "LC-ωPBE-D3(BJ)": -7.2, "ωB97M-V in C-PCM": -7.1}}, {"celsius": 80, "barrier_by_ωB97M-V_kJ_per_mol": 112.1, "log10_of_the_rate_per_second_in_pure_water": {"ωB97M-V": -3.7, "PBE0-D3(BJ)": -3.7, "r²SCAN-D4": -2.6, "LC-ωPBE-D3(BJ)": -5.5, "ωB97M-V in C-PCM": -5.4}}, {"celsius": 160, "barrier_by_ωB97M-V_kJ_per_mol": 126.7, "log10_of_the_rate_per_second_in_pure_water": {"ωB97M-V": -2.3, "PBE0-D3(BJ)": -2.3, "r²SCAN-D4": -1.5, "LC-ωPBE-D3(BJ)": -3.8, "ωB97M-V in C-PCM": -3.7}}], "another_path": {"mechanism": "associative: the centre takes a new group, and the bond breaks afterwards", "points": ["the reactants' complex", "saddle 1", "intermediate 1", {"point": "saddle 5", "what": "Between the two ends of its descents, Si2–Si5 breaks.", "unstable_mode_per_cm": "54i", "that_mode_mostly_changes": ["Si2–Si5"], "free_energy_at_25_C_kJ_per_mol": {"ωB97M-V": 104.4, "PBE0-D3(BJ)": 103.5, "r²SCAN-D4": 101.5, "LC-ωPBE-D3(BJ)": 117.8, "ωB97M-V in C-PCM": 115.6}, "energy_without_thermal_terms_by_ωB97M-V_kJ_per_mol": 46.7, "centre": "Si2", "centre's_charge": 1.03, "centre's_neighbours": [{"atoms": "Si2–Si5", "group": "SiH₃, which leaves", "length_ang": 3.586, "bond_order": 0.1, "charge": -0.26}, {"atoms": "Si2–O1", "group": "OH", "length_ang": 1.689, "bond_order": 0.67, "charge": -0.87, "hydrogen_bonds_accepted": 1, "angle_from_the_leaving_atom": 67}, {"atoms": "Si2–Si3", "group": "SiH₃", "length_ang": 2.354, "bond_order": 0.94, "charge": 0.32, "angle_from_the_leaving_atom": 76}, {"atoms": "Si2–Si4", "group": "SiH₃", "length_ang": 2.355, "bond_order": 0.93, "charge": 0.33, "angle_from_the_leaving_atom": 77}, {"atoms": "Si2–O6", "group": "OH", "length_ang": 1.677, "bond_order": 0.73, "charge": -0.86, "hydrogen_bonds_accepted": 1, "angle_from_the_leaving_atom": 170}]}, "intermediate 3", "saddle 4", "the products' complex"], "barrier_at_25_C_kJ_per_mol": {"ωB97M-V": 104.4, "PBE0-D3(BJ)": 103.5, "r²SCAN-D4": 101.5, "LC-ωPBE-D3(BJ)": 117.8, "ωB97M-V in C-PCM": 115.6}}, "net_reaction": {"about": "That bond's reaction with the neutral reagent, between separate molecules in the continuum with no explicit water, each at 1 mol/L but for water, which is pure. Against eight measured equilibria, ωB97M-V's net reactions are 28 kJ/mol (109%) too favourable for the four in which HF replaces a borate's OH, and 6 (47%) off on average for the rest.", "smiles": "O + O[Si]([SiH3])([SiH3])[SiH3] >> O[Si](O)([SiH3])[SiH3] + [SiH4]", "free_energy_at_25_C_kJ_per_mol": {"ωB97M-V": -99.7, "PBE0-D3(BJ)": -76.8, "r²SCAN-D4": -91.1, "LC-ωPBE-D3(BJ)": -84.8, "CCSD(T)": -93.1, "ωB97M-V in C-PCM": -104.0}, "energy_without_thermal_terms_by_ωB97M-V_kJ_per_mol": -84.3}, "other_saddles_or_held_points": {"about": "These are the structures' own B3LYP-D4 energies, with no thermal terms, above the reactants' complex. None is on the paths above.", "list": [{"between": ["the reactants' complex", "intermediate 3"], "is_a_saddle": true, "energy_kJ_per_mol": 105.7, "changing_bonds_ang": ["Si–Si 3.62", "O–H 1.07", "O–H 1.41"]}, {"between": ["the reactants' complex", "the products' complex"], "is_a_saddle": true, "energy_kJ_per_mol": 109.6, "changing_bonds_ang": ["O–H 1.55", "Si–Si 3.48", "Si–H 2.47", "O–H 1.41", "O–H 1.08", "O–H 1.03"]}]}, "starts_in_the_search": 8785, "series": ["Si–SiH₃, with OH or SiH₃ on the centre, in which what changes is the number of SiH₃ groups on the centre", "Si(OH)–SiH₃, with SiH₃ or GeH₃ on the centre, in which what changes is the number of GeH₃ groups on the centre", "M(OH) with three M′H₃ groups, one of which leaves, in which what changes is the elements M and M′", "Si(SiH₃)(OH)R–SiH₃, in which what changes is the group R on the centre", "Si(SiH₃)₂(OH)–SiH₃ with each etchant"], "structures_ang": {"the separate cluster": ["O 1.769 0.957 -0.796", "Si 0.400 0.199 -0.180", "Si 0.738 -2.098 -0.523", "Si 0.139 0.630 2.121", "Si -1.545 0.896 -1.312", "H 1.812 1.925 -0.749", "H 1.955 -2.570 0.191", "H -0.440 -2.839 0.001", "H 0.890 -2.403 -1.970", "H 1.317 0.153 2.893", "H -0.026 2.088 2.373", "H -1.073 -0.075 2.619", "H -1.761 2.358 -1.143", "H -2.724 0.178 -0.758", "H -1.449 0.602 -2.767"], "the reactants' complex": ["O 0.532 -0.560 1.000", "Si 0.649 -1.578 -0.323", "Si 0.757 -3.782 0.487", "Si 2.575 -1.099 -1.588", "Si -1.227 -1.394 -1.737", "O -2.349 2.076 -0.514", "O 0.170 2.461 -1.537", "O 1.501 1.873 0.795", "O -1.784 0.651 1.777", "O -0.353 2.866 2.629", "H 0.954 0.354 0.926", "H 0.841 -4.729 -0.657", "H -0.454 -4.113 1.284", "H 1.952 -3.975 1.352", "H 2.503 0.268 -2.173", "H 3.807 -1.189 -0.759", "H 2.680 -2.079 -2.702", "H -2.492 -1.442 -0.957", "H -1.222 -2.536 -2.692", "H -1.208 -0.133 -2.526", "H -2.726 2.923 -0.230", "H -2.218 1.563 0.319", "H 0.322 1.753 -2.182", "H -0.756 2.319 -1.217", "H 0.940 2.314 1.476", "H 1.089 2.131 -0.067", "H -1.020 0.066 1.545", "H -2.430 0.091 2.232", "H -0.087 2.807 3.559", "H -0.945 2.093 2.481"], "saddle 1": ["O 0.509 -0.651 0.897", "Si 0.785 0.860 0.116", "Si 2.737 1.359 1.598", "Si 2.175 1.017 -1.783", "Si -0.292 2.833 0.834", "O -0.718 -1.829 -2.173", "O -2.954 -0.226 0.528", "O -0.707 0.350 -0.925", "O -0.394 -2.977 -0.069", "O -2.862 -2.914 0.959", "H 1.106 -0.832 1.636", "H 3.333 2.704 1.319", "H 2.458 1.377 3.076", "H 3.897 0.409 1.477", "H 3.251 2.034 -1.611", "H 1.476 1.329 -3.066", "H 2.859 -0.295 -1.989", "H -1.372 3.339 -0.065", "H -0.935 2.585 2.160", "H 0.675 3.950 1.030", "H 0.063 -1.905 -2.747", "H -0.700 -0.873 -1.737", "H -2.877 0.272 1.356", "H -2.133 -0.003 0.018", "H -2.971 -1.937 0.819", "H -0.970 1.064 -1.527", "H -0.021 -2.166 0.380", "H -0.558 -2.476 -1.240", "H -1.314 -3.069 0.315", "H -3.545 -3.330 0.411"], "intermediate 1": ["O 0.510 -0.678 0.912", "Si 0.748 0.846 0.111", "Si 2.736 1.325 1.577", "Si 2.142 1.046 -1.783", "Si -0.296 2.812 0.896", "O -0.665 -1.918 -2.336", "O -3.005 -0.206 0.446", "O -0.710 0.327 -0.890", "O -0.420 -2.878 0.021", "O -2.793 -2.829 0.955", "H 1.117 -0.856 1.643", "H 3.311 2.685 1.325", "H 2.501 1.295 3.063", "H 3.905 0.396 1.398", "H 3.212 2.068 -1.597", "H 1.445 1.371 -3.063", "H 2.837 -0.257 -2.009", "H -1.425 3.323 0.061", "H -0.866 2.558 2.253", "H 0.675 3.933 1.047", "H 0.138 -1.957 -2.879", "H -0.656 -1.017 -1.900", "H -2.995 0.343 1.244", "H -2.152 0.004 -0.026", "H -2.968 -1.858 0.796", "H -0.965 1.031 -1.505", "H -0.032 -2.006 0.414", "H -0.504 -2.655 -0.977", "H -1.384 -2.940 0.388", "H -3.443 -3.306 0.415"], "saddle 2": ["O -0.288 0.907 0.423", "Si -0.138 0.392 -1.259", "Si -1.006 1.731 -2.998", "Si 0.695 -1.730 -1.848", "Si -2.435 -0.669 -1.074", "O -1.922 -0.018 2.323", "O 1.506 1.107 -1.268", "O 0.390 -0.641 3.791", "O 1.535 1.033 2.003", "O 3.419 0.175 0.364", "H 0.653 1.006 1.181", "H -0.108 2.817 -3.493", "H -2.292 2.385 -2.616", "H -1.314 0.862 -4.172", "H 2.052 -1.791 -2.471", "H -0.249 -2.398 -2.790", "H 0.755 -2.596 -0.633", "H -3.502 0.182 -0.444", "H -3.003 -1.008 -2.422", "H -2.537 -1.966 -0.318", "H -1.188 -0.316 2.907", "H -2.481 -0.800 2.197", "H -1.028 0.557 0.989", "H 1.549 2.052 -1.050", "H 0.418 -0.399 4.732", "H 0.667 -1.572 3.761", "H 2.331 0.636 1.539", "H 1.243 0.399 2.711", "H 3.507 -0.786 0.280", "H 2.771 0.449 -0.345"], "intermediate 2": ["O -0.187 1.930 -0.063", "Si -0.805 0.462 -0.890", "Si -0.613 1.365 -3.066", "Si -2.936 0.597 0.129", "Si -1.338 -1.773 -1.780", "O 2.276 0.656 1.714", "O 2.860 -1.989 2.326", "O 1.235 -2.746 0.293", "O 0.175 2.058 2.610", "O 0.635 -0.294 -0.085", "H -0.687 2.718 -0.324", "H 0.755 1.080 -3.592", "H -0.788 2.846 -3.141", "H -1.576 0.757 -4.026", "H -3.987 -0.151 -0.619", "H -2.855 -0.027 1.484", "H -3.445 1.985 0.340", "H -1.797 -2.784 -0.772", "H -0.267 -2.478 -2.560", "H -2.487 -1.639 -2.729", "H 3.000 1.230 1.420", "H 1.644 1.238 2.214", "H 2.550 -2.228 3.213", "H 2.686 -1.023 2.240", "H 1.763 -3.143 -0.417", "H 1.864 -2.596 1.048", "H -0.047 2.080 1.640", "H 0.274 2.985 2.873", "H 0.826 -1.299 -0.020", "H 1.271 0.183 0.542"], "saddle 3": ["O -2.210 0.761 0.575", "Si -1.324 -0.573 -0.066", "Si -2.874 -2.236 0.469", "Si -1.002 0.044 -2.299", "Si 0.156 -2.821 -0.903", "O 0.040 -0.288 0.987", "O 2.582 -0.989 0.661", "O -0.927 3.332 0.179", "O 0.662 1.905 1.785", "O 3.248 1.713 1.052", "H -1.838 1.652 0.427", "H -2.296 -3.223 1.426", "H -4.161 -1.770 1.073", "H -3.226 -2.981 -0.772", "H -1.430 -1.062 -3.201", "H -1.727 1.275 -2.750", "H 0.443 0.299 -2.569", "H -0.523 -3.835 -1.797", "H 0.685 -3.711 0.204", "H 1.430 -2.560 -1.684", "H 0.929 -0.702 0.795", "H 0.304 0.819 1.413", "H 2.847 -1.293 -0.221", "H 2.932 -0.073 0.739", "H -0.619 3.507 -0.726", "H -1.329 4.163 0.479", "H 0.170 2.556 1.213", "H 1.625 1.958 1.538", "H 3.929 1.919 1.714", "H 3.503 2.215 0.261"], "intermediate 3": ["O 0.373 -1.351 -0.011", "Si 1.470 -0.118 0.240", "Si 2.443 0.526 -1.810", "Si 3.008 -0.852 1.854", "Si -0.943 -0.875 -2.878", "O -1.661 -1.343 1.624", "O -0.664 0.402 3.232", "O -1.435 1.924 -0.629", "O -3.293 0.179 0.411", "O 0.689 1.188 0.931", "H -0.071 -1.309 -0.962", "H 2.873 -0.659 -2.598", "H 1.522 1.351 -2.635", "H 3.652 1.349 -1.525", "H 2.303 -1.262 3.099", "H 3.972 0.229 2.191", "H 3.771 -2.018 1.334", "H -2.260 -1.507 -3.307", "H -0.203 -0.977 -4.202", "H -1.376 0.588 -3.018", "H -1.312 -0.730 2.368", "H -0.874 -1.437 0.982", "H -0.035 0.062 3.888", "H -1.665 2.857 -0.761", "H -2.366 -0.775 1.116", "H -1.316 1.553 -1.527", "H -3.743 -0.243 -0.338", "H -2.699 0.863 0.012", "H -0.049 1.574 0.392", "H -0.110 0.813 2.526"], "saddle 4": ["O 0.179 -1.366 -0.098", "Si 1.443 -0.315 0.092", "Si 2.355 0.244 -2.013", "Si 3.007 -1.257 1.569", "Si -1.254 -0.801 -2.773", "O -1.669 -1.176 1.658", "O -0.388 0.431 3.227", "O -1.225 2.094 -0.540", "O -3.217 0.493 0.495", "O 0.913 1.080 0.855", "H -0.367 -1.233 -1.101", "H 2.621 -0.972 -2.826", "H 1.472 1.153 -2.791", "H 3.653 0.947 -1.808", "H 2.367 -1.577 2.875", "H 4.140 -0.326 1.821", "H 3.557 -2.515 0.996", "H -2.645 -1.333 -3.047", "H -0.591 -1.073 -4.106", "H -1.523 0.690 -2.939", "H -1.215 -0.618 2.383", "H -0.929 -1.327 0.947", "H 0.227 0.016 3.853", "H -1.349 3.052 -0.633", "H -2.579 1.166 0.152", "H -1.206 1.745 -1.452", "H -3.797 0.969 1.110", "H -2.345 -0.535 1.213", "H 0.189 1.562 0.380", "H 0.177 0.782 2.498"], "the products' complex": ["O -0.294 1.478 -1.421", "Si -0.441 0.791 0.089", "Si 0.357 2.243 1.759", "Si -2.725 0.217 0.272", "Si -0.210 -2.114 2.957", "O 3.158 0.041 -0.446", "O -0.251 -2.440 -1.546", "O 2.252 2.164 -1.931", "O -1.011 -0.462 -3.304", "O 0.525 -0.559 0.195", "H 3.633 0.294 0.360", "H 0.176 1.639 3.106", "H 1.803 2.533 1.562", "H -0.391 3.528 1.719", "H -3.248 0.554 1.622", "H -2.918 -1.240 0.047", "H -3.528 0.961 -0.737", "H -0.556 -2.834 4.211", "H -0.239 -3.075 1.830", "H 1.142 -1.525 3.101", "H 2.268 -0.251 -0.138", "H 2.510 2.046 -2.858", "H -1.025 -2.924 -1.220", "H -0.602 -1.828 -2.240", "H 2.696 1.428 -1.440", "H 0.622 1.783 -1.680", "H -1.959 -0.386 -3.490", "H -0.802 0.310 -2.729", "H -1.209 -1.042 2.739", "H 0.266 -1.329 -0.388"], "saddle 5": ["O 0.526 -1.275 0.817", "Si -0.291 0.051 1.468", "Si -1.065 1.523 -0.198", "Si -1.946 -0.671 2.981", "Si -2.411 -2.010 -0.562", "O 0.914 0.907 2.261", "O 2.834 1.418 -1.485", "O 1.999 -0.961 -1.315", "O 2.542 2.642 0.884", "O 0.218 -1.374 -3.137", "H -0.195 -1.820 0.390", "H -0.670 2.926 0.113", "H -0.497 1.172 -1.525", "H -2.547 1.476 -0.285", "H -1.783 0.023 4.293", "H -3.302 -0.349 2.469", "H -1.855 -2.133 3.233", "H -3.745 -1.288 -0.480", "H -2.251 -1.912 -2.085", "H -2.943 -3.437 -0.533", "H 1.966 2.054 1.427", "H 1.357 0.501 3.022", "H 2.737 1.897 -0.615", "H 3.781 1.443 -1.695", "H 1.304 -1.102 -2.054", "H 1.498 -1.067 -0.440", "H 2.349 0.021 -1.376", "H 2.050 3.474 0.808", "H 0.067 -0.582 -3.679", "H -0.642 -1.547 -2.702"]}, "run_times": ["search by a learned potential (OrbMol-v2) plus a model of solvation (30 atoms): 978 s on 32 vCPUs (AMD EPYC).", "convergence of saddles, with the descents to their ends, by B3LYP-D4 in C-PCM water, in PySCF, 8 runs (30 atoms): 363 to 1,364 s each on 8 vCPUs (AMD EPYC, Intel Xeon).", "relaxation of the lowest candidates by B3LYP-D4 in C-PCM water, in PySCF, 5 runs (30 atoms): 426 to 617 s each on 8 vCPUs (AMD EPYC, Intel Xeon).", "vibrations by B3LYP-D4 in C-PCM water, in PySCF, 11 runs (30 atoms): 503 to 774 s each on 32 vCPUs (AMD EPYC).", "def2-TZVPD single points in PySCF, in four functionals in SMD water, and in ωB97M-V also in C-PCM and a vacuum, 18 runs (3 to 30 atoms): 18 to 1,505 s each on 4 vCPUs (AMD EPYC, Intel Xeon).", "search by a learned potential (OrbMol-v2) plus a model of solvation, 3 runs (13 to 15 atoms): 21 to 538 s each on 16 vCPUs (AMD EPYC).", "relaxation of the lowest candidates by B3LYP-D4 in C-PCM water, in PySCF, 5 runs (3 to 15 atoms): 15 to 165 s each on 4 vCPUs (AMD EPYC).", "vibrations by B3LYP-D4 in C-PCM water, in PySCF (15 atoms): 125 s on 16 vCPUs (AMD EPYC).", "vibrations by B3LYP-D4 in C-PCM water, in PySCF, 4 runs (3 to 15 atoms): 7 to 368 s each on 4 vCPUs (AMD EPYC).", "search by a learned potential (OrbMol-v2) plus a model of solvation, 2 runs (3 to 5 atoms): 10 to 16 s each on 4 vCPUs (AMD EPYC)."]}